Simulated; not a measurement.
{"formula": "Cs2Ag2UTe4", "space_group": "C2/m", "property": "effective masses", "method": {"name": "r²SCAN+rVV10 without spin–orbit coupling or phonons, as the bare bands' conductivity masses, averaged over each edge's carriers at 300 K", "program": "The DFT code and BoltzTraP2 26.3.1"}, "notes": ["A carrier's mass is the harmonic mean over directions.", "The distance to the next band is the least at one k-point, among the states within 0.1 eV of the edge.", "A density-of-states mass is that of one band with both spins which would hold as many carriers.", "The moments are held in their order, which a real crystal may have lost at 300 K. Another order, even of nearly the same energy, can halve or double a heavy mass.", "In reality an actinide's 5f bands are much changed by spin–orbit coupling and by correlation, which are left out, so the figures for any edge that is made of them are only a rough guide.", "Coordinates of k are in the reciprocal axes of the conventional cell.", "The remaining notes are on the crystal's structure and ground state.", "A partly filled 5f shell has several states in r²SCAN, and a calculation can end in one that is up to 0.1 eV per atom above the lowest, with another gap and another ranking of the magnetic orders.", "The ground state's moments on uranium are the spins alone, without the orbital moments that spin–orbit coupling brings. The real moments on uranium, and their order, may be quite different, or they may vanish.", "Spin–orbit coupling, which is left out, splits the 5f bands of uranium, and may change the band gap markedly.", "r²SCAN+rVV10 can choose the wrong magnetic order, or give one to a crystal that really has none."], "caution": "Some of these results are doubtful; see the notes after them.", "values": {"electron_mass_mₑ": 3.1, "electron_masses_by_direction_mₑ": {"along a": 1.6, "along b": 3.9, "normal to the ab plane": 11}, "electron_density_of_states_mass_mₑ": 2.8, "effective_density_of_conduction_states_at_300_K_per_cm3": 1.2e+20, "conduction_bottom_at": "zone-boundary point k = (1, 0, 0)", "distance_to_the_next_conduction_band_of_its_spin_eV": 0.23, "distance_to_the_conduction_bottom_of_the_other_spin_eV": 1.05, "hole_mass_mₑ": 0.91, "hole_masses_by_direction_mₑ": {"along b": 0.35, "at 3° from a": 2.4, "at 3° from the normal to the ab plane": 29}, "hole_density_of_states_mass_mₑ": 1.3, "effective_density_of_valence_states_at_300_K_per_cm3": 3.7e+19, "valence_top_at": "Γ", "distance_to_the_next_valence_band_of_its_spin_eV": 0.33, "distance_to_the_valence_top_of_the_other_spin_eV": 0.17}, "structure": {"cell": {"a": 16.43, "b": 4.544, "c": 8.929, "beta": 108.72}, "sites": [["Cs", "4i", 0.134, 0, 0.5682], ["Ag", "4i", 0.3171, 0, 0.0155], ["U", "2a", 0, 0, 0], ["Te", "4i", 0.1924, 0, 0.1816], ["Te", "4i", 0.4858, 0, 0.2289]], "relaxed_in": "r²SCAN+rVV10", "starting_structure": "a calculated one from the Alexandria database"}, "ground_state": {"method": "r²SCAN+rVV10", "program": "dft", "energy_above_hull_meV_per_atom": 0, "magnetic_order": "ferromagnetic", "kind_of_order_is_decided_in_this_method": false}, "notes_on_the_results": {"notes": ["Those differ slightly, which adds to the error of any difference between the runs, and can by itself fail a check.", "The gap of these bands, 0.34 eV, is well under HSE06's, 1.19, so their edges may be other states than the real ones, or have other shapes.", "The remaining notes are on the crystal's structure and ground state.", "The magnetic order is undecided, since the states that were compared may fill their orbitals differently.", "In r²SCAN+rVV10, a gap as narrow as this crystal's is often half the real one, or less."], "on_the_method": {"known_error": "We have no test on magnets or on bands as narrow as its electrons', whose masses depend strongly on the functional, and whose real carriers often hop as small polarons."}}, "run_times": {"this_property": ["r²SCAN+rVV10 single point with band energies (9 atoms, 135 k-points, bands at 58 k-points, spin-polarised): 28 s on 16 vCPUs (AMD EPYC).", "r²SCAN+rVV10 single point with band energies, 5 runs (9 atoms, 135 k-points, spin-polarised): from 4.0 min (bands at 320 k-points) to 5.0 min (bands at 296 k-points) on 16 vCPUs (AMD EPYC), summing to 22 min.", "BoltzTraP2, band interpolation and Boltzmann transport (9 atoms, 7 bands, 570 irreducible k-points): 7 s on 4 vCPUs (AMD EPYC).", "Together these used 6.1 vCPU-hours."]}}